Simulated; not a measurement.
{"formula": "BiFeO3", "space_group": "C2/m", "property": "magnetic ordering temperature, exchange couplings and magnons", "method": {"name": "r²SCAN linear response, with a classical Monte Carlo", "program": "The DFT code and UppASD 6.0.2", "known_error": "On insulators it came within a fifth of the measured ordering temperature for 10 of 16 in our first test, but within a quarter for only 3 of 11 in a second, where it gave 0.5 to 5 times the measured one."}, "notes": ["The spins are turned slightly, with all the electrons free to relax, and the energy is mapped on E = −Σ J e·e over pairs of unit vectors, so a positive J favours parallel spins.", "The magnons are from linear spin-wave theory without anisotropy.", "The response is on a k-mesh of 48 points, with 312 empty bands and a smearing of 0.05 eV.", "The response leaves out the U with which the crystal was relaxed.", "The Curie–Weiss temperature is much rougher than an ordering temperature, and can have the wrong sign where couplings compete.", "A coupling's neighbours are the number of such pairs that an atom of its first site has, on average.", "With the same couplings, quantum spins S would have mean-field and Curie–Weiss temperatures (S + 1)/S times as large as these classical ones.", "For Cr, Mn, Fe and Ni, r²SCAN's couplings are about 1.1 to 1.7 times too strong (judging by Alaei et al., arXiv:2504.15764). Classical spins order too low, which partly hides that in the temperature.", "An element's sites are numbered as they come in the structure.", "The values leave out spin–orbit coupling.", "The remaining notes are on the crystal's structure and ground state.", "A real form can lie above another if it is made at high pressure or temperature. DFT can also misrank two forms, as r²SCAN puts rutile above anatase, and hcp Co above bcc.", "In our tests on oxides, the gap in r²SCAN with a U missed measured ones by 0.5 eV on average, and was about as often too wide as too narrow.", "With spin–orbit coupling a gap in r²SCAN+U is usually too narrow, so it needn't be nearer the real one than the gap without.", "r²SCAN+U can choose the wrong magnetic order, or give one to a crystal that really has none."], "caution": "The crystal's structure or ground state is in some doubt; see the notes after the results.", "values": {"neel_temperature_K": 629, "mean_field_temperature_K": 908, "curie_weiss_temperature_K": -898, "model_keeps_the_order": true, "magnon_bandwidth_meV": 107, "fastest_magnon_speed_km_per_s": 35, "mean_spins_with_what_they_induce_μB": {"Fe1": 4.73, "Fe2": 4.71}, "chief_couplings": [{"pair": "Fe2–Fe2", "distance_Å": 3.83, "neighbours": 1, "spins": "opposed", "J_meV": -75.2}, {"pair": "Fe2–Fe2", "distance_Å": 3.89, "neighbours": 1, "spins": "opposed", "J_meV": -38.0}, {"pair": "Fe2–Fe2", "distance_Å": 3.96, "neighbours": 1, "spins": "opposed", "J_meV": -38.6}, {"pair": "Fe2–Fe2", "distance_Å": 4.06, "neighbours": 1, "spins": "opposed", "J_meV": -27.2}, {"pair": "Fe1–Fe2", "distance_Å": 3.92, "neighbours": 2, "spins": "opposed", "J_meV": -42.3}, {"pair": "Fe1–Fe2", "distance_Å": 4.02, "neighbours": 2, "spins": "opposed", "J_meV": -25.2}, {"pair": "Fe1–Fe1", "distance_Å": 3.93, "neighbours": 2, "spins": "opposed", "J_meV": -33.8}]}, "measured": ["Measured on BiFeO3 (rhombohedrally distorted perovskite, R3c): Néel temperature 643 K.", "Measured on BiFeO3 (rhombohedral perovskite, R3c): Néel temperature 640 K.", "Measured on BiFeO3 (rhombohedrally distorted perovskite, R3c): Néel temperature 653 K (approximate).", "Measured on FeBiO3 (R3c): highest magnon energy 72.5 meV (at 5 K, by inelastic neutron scattering, on co-aligned single crystals)."], "structure": {"cell": {"a": 17.795, "b": 7.856, "c": 5.581, "beta": 108.44}, "sites": [["Bi", "4i", 0.0836, 0, 0.7753], ["Bi", "4i", 0.2529, 0, 0.5407], ["Bi", "4i", 0.4139, 0, 0.2108], ["Fe", "4e", 0.25, 0.25, 0], ["Fe", "8j", 0.0825, 0.2479, 0.3188], ["O", "4g", 0, 0.2182, 0], ["O", "4h", 0, 0.1828, 0.5], ["O", "4i", 0.1148, 0, 0.4151], ["O", "4i", 0.2298, 0, 0.9189], ["O", "4i", 0.442, 0, 0.6301], ["O", "8j", 0.1534, 0.2896, 0.7032], ["O", "8j", 0.1796, 0.2765, 0.2271]], "relaxed_in": "r²SCAN+U (U = 2.5 eV on Fe)", "starting_structure": "a calculated one from the Alexandria database"}, "ground_state": {"method": "r²SCAN+U", "program": "dft", "energy_above_hull_meV_per_atom": 15, "magnetic_order": "antiferromagnetic"}, "notes_on_the_results": {"notes": ["In this calculation it is an insulator.", "All of one atom's couplings add up to: Fe1 +203, Fe2 +247 meV. In such a sum each counts as positive where it favours this order. The model fades them out between 7 and 14 Å, and each sum is of the faded ones, though the chief couplings are given whole. In the model, parallel spins lie 232 meV per spin above this order, with the structure held.", "In the model this order is stable against every small turn, so no spiral, canting or other order lies lower.", "The remaining notes are on the crystal's structure and ground state.", "Another structure of this formula, a measured one (COD 2102909) in space group R3c, lies 11 meV per atom below the crystal.", "The ground state's band edges weren't searched for again with spin–orbit coupling, so its gap with that may be too wide."]}, "run_times": {"this_property": ["r²SCAN single point (30 atoms, 48 k-points, spin-polarised, light settings): 14 s on 16 vCPUs (AMD EPYC).", "r²SCAN single point with exchange couplings (30 atoms, 48 k-points, spin-polarised): 19 min on 16 vCPUs (Intel Xeon).", "UppASD, classical Heisenberg Monte Carlo temperature scan with the model's ground state and spin waves (6 spins and 534 couplings per cell, supercells of some thousands of spins): 19 s on 16 vCPUs (Intel Xeon).", "Together these used 5.3 vCPU-hours."]}}